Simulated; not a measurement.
{"formula": "Rb5As2Br2", "space_group": "Cmce", "property": "refractive index and optical absorption", "method": {"name": "r²SCAN+rVV10 by independent particles, moved to HSE06's gap, without excitons, local fields, phonons or spin–orbit coupling", "program": "dft", "known_error": "We have no test on magnets, and in our tests on 54 other crystals with direct gaps over 1.2 eV, it missed the refractive index measured below the gap by 3% on average."}, "notes": ["The onsets share the error of HSE06's gap. We have no test on such magnets, and in our tests on 44 magnetic insulators of 3d metals HSE06 missed the measured gap by 0.7 eV on average.", "The remaining notes are on the crystal's structure and ground state.", "r²SCAN+rVV10 can choose the wrong magnetic order, or give one to a crystal that really has none."], "caution": "Some of these results are doubtful; see the notes after them.", "structure": {"cell": {"a": 17.799, "b": 8.672, "c": 8.692}, "sites": [["Rb", "4a", 0, 0, 0], ["Rb", "16g", 0.1398, 0.1748, 0.3266], ["As", "8f", 0, 0.0983, 0.5984], ["Br", "8d", 0.2057, 0, 0]], "relaxed_in": "r²SCAN+rVV10", "starting_structure": "a calculated one from the Alexandria database"}, "values": {"refractive_index_at_long_wavelengths": 2.03, "electronic_permittivity": 4.13, "refractive_index_at_589_nm": 2.21, "refractive_index_at_589_nm_by_polarisation": {"along a": 2.09, "along b": 2.27, "along c": 2.27}, "birefringence_at_long_wavelengths": 0.159, "birefringence_at_589_nm": 0.184, "abbe_number": null, "onset_of_direct_absorption_at_1_per_μm_eV": 1.36, "onset_above_band_gap_eV": 0.72, "onset_of_direct_absorption_at_10_per_μm_eV": 1.4, "direct_absorption_at_589_nm_per_μm": 0.41, "efficiency_of_an_ideal_solar_cell_0.5_μm_thick_by_direct_absorption_percent": 6.6}, "ground_state": {"method": "r²SCAN+rVV10", "program": "dft", "energy_above_hull_meV_per_atom": 10, "magnetic_order": "antiferromagnetic"}, "notes_on_the_results": {"notes": ["Every transition is moved up by 0.47 eV, which makes the least direct gap 0.70 eV, as in HSE06. The band gap in HSE06 is 0.64 eV, and without phonons nothing is absorbed between the two.", "The transition across r²SCAN+rVV10's least direct gap, at Γ, is forbidden or nearly so: its Kane energy 2|p|²/m is under 0.01 eV. The first transition at that point whose mean Kane energy is 1 eV or more lies 3.01 eV higher.", "Direct absorption that is under 1 per μm, but can still matter in a thick piece, begins at the least direct gap of 0.70 eV.", "Some polarisation reaches 1 per μm at 1.36 eV, but from 1.58 to 2.08 eV none does, and only at 2.22 eV do they all. By axis, it is first reached at 2.08 eV along a, 1.36 eV along b and 1.36 eV along c. In between, the strongest absorption falls back to 0.00 per μm, at 1.70 eV.", "Up to 8 eV, the mean ε₂, smoothed by 0.1 eV, has peaks of 2.0 at 1.4 eV, 2.0 at 2.4 eV and 4.5 at 5.2 eV.", "Light of 589 nm lies above the direct gap, so the index there is the real part of a complex one, which we haven't tested and which can change fast with the wavelength. The mean index doesn't rise from 656 nm to 486, where it is 2.07 and 1.83, so it has no Abbe number.", "Sunlight (AM1.5G) offers 61.1 mA/cm² above the band gap of 0.64 eV, of which a film 500 nm thick on a mirror, with no reflection at its front, absorbs 21.2 by direct transitions. With only the radiative loss of a perfect absorber with that gap, a film's efficiency would be 6.6%. That is as uncertain as the absorption near the edge.", "The shift exceeds the gap that it corrects, so the strength of the absorption near the edge is uncertain. Where that absorption is strong, the index is uncertain too, even at long wavelengths. In a magnet one shift for all transitions is crude, and those within an ion's own shell, which colour many such crystals, are missing. Local fields, which are strong in a molecule or a molecular ion, would lower the index most along its bonds, and can halve the birefringence.", "A weaker band lies below the main absorption, and the onset at 1 per μm may be either's.", "The remaining notes are on the crystal's structure and ground state.", "In r²SCAN+rVV10, a gap as narrow as this crystal's is often half the real one, or less."]}, "run_times": {"this_property": ["HSE06 single point with band energies, 2 runs (18 atoms, 3×3×3 k-mesh, spin-polarised): 50 s (bands at 5 k-points) and 62 s (bands at 6 k-points) on 32 vCPUs (Intel Xeon).", "r²SCAN+rVV10 single point with independent-particle optics (18 atoms, 72 k-points, 36-point k-mesh for the optics, 202 bands, k·p interpolation between the k-points, spin-polarised): 1.8 min on 16 vCPUs (Intel Xeon).", "r²SCAN+rVV10 single point with independent-particle optics (18 atoms, 72 k-points, 1 k-point for the optics, 25 empty bands, spin-polarised): 40 s on 16 vCPUs (AMD EPYC).", "Together these used 98 vCPU-minutes."]}}